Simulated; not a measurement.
{"formula": "LaMgPd2", "space_group": "Pmmn", "property": "Bader charges", "method": {"name": "r²SCAN, with Bader's analysis of the density", "program": "our DFT code", "known_error": "In our tests on over 100 crystals, our DFT code's and VASP's mean charges of an element differed by 0.01 e in the median, and by about 0.3 e at most, in perchlorates, where our DFT code's match a calculation with all the electrons."}, "notes": ["A Bader charge is not an oxidation state: in a salt it's usually smaller, and in an alloy it also counts how the atoms share the space.", "Our own script averages the atoms' charges, and gives any maximum of the density on a bond between two like atoms of a non-metal or metalloid to those atoms.", "Electrons between the atoms, as in an electride, count as an atom's unless the density has a maximum there."], "caution": "The crystal's structure or ground state is in some doubt; see the notes after the results.", "values": {"mean_charges_e": {"La": 1.51, "Mg": 1.46, "Pd": -1.49}, "mean_basin_volumes_Å3": {"La": 23.1, "Mg": 7.4, "Pd": 28.5}}, "structure": {"origin_choice": 2, "cell": {"a": 4.537, "b": 6.956, "c": 5.54}, "sites": [["La", "2a", 0.25, 0.25, 0.1697], ["Mg", "2b", 0.25, 0.75, 0.3414], ["Pd", "4e", 0.25, 0.0426, 0.6649]], "relaxed_in": "r²SCAN", "starting_structure": "a calculated one from the Alexandria database"}, "ground_state": {"method": "r²SCAN", "program": "our DFT code", "energy_above_hull_meV_per_atom": 39, "magnetic_order": "none"}, "notes_on_the_results": {"notes": ["The remaining notes are on the crystal's structure and ground state.", "Another structure of this formula, one from Alexandria in space group R-3m, lies 16 meV per atom below the crystal."]}, "run_times": {"this_property": ["Our DFT code, r²SCAN single point with Bader charges (8 atoms, 480 k-points): 31 s on 4 vCPUs (Intel Xeon)."]}}